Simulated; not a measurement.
{"formula": "ScP3O9", "space_group": "Cc", "property": "vacancy", "of": {"defect": "Sc vacancy", "charge": 0}, "method": {"name": "r²SCAN supercell, relaxed in a fixed cell", "program": "dft", "known_error": "In 25 pure metals the vacancy's energy was 0.3 eV from the measured one on average and up to 1.1 eV off, and five vacancies other than O's in compounds with a gap were 0.2 to 1.1 eV too low; no alloy or metallic compound was checked, and of magnetic compounds only two oxides, whose O vacancies were 0.3 and 0.9 eV too high."}, "notes": ["Only the neutral defect was calculated, though in a crystal with a gap a charged one may cost less.", "An element's sites are numbered in the order in which the structure lists them.", "The remaining notes are on the crystal's structure and ground state.", "The gap in r²SCAN is typically 20 to 30% too narrow, by our tests."], "structure": {"cell": {"a": 13.586, "b": 19.591, "c": 9.725, "beta": 127.08}, "sites": [["Sc", "4a", 0, 0.0776, 0], ["Sc", "4a", 0.0018, 0.4105, 0.0005], ["Sc", "4a", 0.4828, 0.2566, 0.9633], ["P", "4a", 0.1369, 0.1952, 0.3073], ["P", "4a", 0.1372, 0.1364, 0.8193], ["P", "4a", 0.1474, 0.4715, 0.8343], ["P", "4a", 0.2252, 0.3585, 0.7035], ["P", "4a", 0.2547, 0.3102, 0.2576], ["P", "4a", 0.2642, 0.0246, 0.776], ["P", "4a", 0.3432, 0.1371, 0.6508], ["P", "4a", 0.349, 0.1998, 0.1482], ["P", "4a", 0.3552, 0.469, 0.6674], ["O", "4a", 0.0312, 0.2185, 0.3036], ["O", "4a", 0.0449, 0.1048, 0.8358], ["O", "4a", 0.0551, 0.4612, 0.8678], ["O", "4a", 0.0905, 0.1692, 0.6523], ["O", "4a", 0.1068, 0.161, 0.1493], ["O", "4a", 0.1253, 0.4724, 0.2157], ["O", "4a", 0.1305, 0.3108, 0.57], ["O", "4a", 0.1342, 0.3329, 0.0977], ["O", "4a", 0.1459, 0.0072, 0.133], ["O", "4a", 0.1607, 0.4009, 0.7679], ["O", "4a", 0.2161, 0.1443, 0.4644], ["O", "4a", 0.2159, 0.1906, 0.9692], ["O", "4a", 0.2326, 0.2558, 0.3594], ["O", "4a", 0.2414, 0.0819, 0.8702], ["O", "4a", 0.2517, 0.4121, 0.6056], ["O", "4a", 0.281, 0.4775, 0.0143], ["O", "4a", 0.3237, 0.0637, 0.6995], ["O", "4a", 0.3301, 0.2707, 0.2066], ["O", "4a", 0.3407, 0.3626, 0.3836], ["O", "4a", 0.3435, 0.3301, 0.8555], ["O", "4a", 0.3534, 0.1892, 0.7702], ["O", "4a", 0.3619, 0.02, 0.4164], ["O", "4a", 0.3753, 0.1457, 0.2737], ["O", "4a", 0.3881, 0.4996, 0.3296], ["O", "4a", 0.4423, 0.2114, 0.1171], ["O", "4a", 0.4462, 0.1334, 0.6371], ["O", "4a", 0.4595, 0.4425, 0.6715]], "relaxed_in": "r²SCAN", "starting_structure": "a calculated one from the Materials Project"}, "values": {"formation_energy_with_its_atom_put_in_its_element_eV": null, "element_as": null, "change_of_net_moment_muB": null}, "ground_state": {"method": "r²SCAN", "program": "dft", "energy_above_hull_meV_per_atom": 0, "magnetic_order": "none"}, "notes_on_the_results": {"notes": ["Its energy isn't settled. Of the 38 atoms over 5.1 Å away, it moves 2 by more than the 0.5 Å that is allowed. The largest such move is O's 1.33 Å, so the supercell may be too small for it, or the crystal unstable. In a supercell of 78 atoms that repeats every 9.7 Å, the calculation gave 17.36 eV for the vacancy on Sc3, against hcp Sc (space group P6_3/mmc, ferromagnetic in r²SCAN, unlike the real metal; the moments lower that metal by about 40 meV per Sc atom). The cell's net moment changed by 1.00 μB. A lone vacancy's energy in this crystal may be very different, so nothing here counts as a value. A learned potential (PET-OMat) gave DFT its first guess. 24 further starting structures for DFT had a new bond between two of the vacancy's anions, or one anion moved into the empty site. Those gave no clearly lower form."]}, "run_times": {"this_property": ["The learned potential PET-OMat, relaxations of a supercell with a vacancy (77 atoms, 3 defect positions): 13 min on 16 vCPUs (AMD EPYC).", "r²SCAN relaxation in a fixed cell, 67 runs (6 k-points): from 28 s (77 atoms, 7 steps) to 2.5 min (77 atoms, spin-polarised, 24 steps) on 16 vCPUs (AMD EPYC), summing to 82 min.", "r²SCAN single point, 95 runs: from 13 s (78 atoms, 6 k-points) to 61 s (77 atoms, 16 k-points, spin-polarised) on 16 vCPUs (AMD EPYC), summing to 51 min.", "Together these used 39 vCPU-hours.", "Its runs, timed or not, include those on the perfect crystal, but not any shared ones behind its element's energy."]}}